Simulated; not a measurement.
{"formula": "KClO4", "space_group": "F-43m", "property": "band gap under pressure", "method": {"name": "r²SCAN, from cells of slightly less and more volume with the shape and atoms relaxed, at 0 K", "program": "dft", "known_error": "In our tests of r²SCAN on nine mostly stiff crystals without moments, the gap's dE/d ln V was on average 1.0 eV from the measured one and its dE/dP 7 meV per GPa, though a soft crystal's error per GPa can be many times that."}, "notes": ["The remaining notes are on the crystal's structure and ground state.", "A real form can lie above another if it is made at high pressure or temperature. DFT can also misrank two forms, as r²SCAN puts rutile above anatase, and hcp Co above bcc.", "The gap in r²SCAN is typically 20 to 30% too narrow, by our tests."], "values": {"gap_slope_with_pressure_meV_per_GPa": 86.4, "gap_slope_with_log_volume_eV": -1.57, "least_direct_gap_slope_with_log_volume_eV": -1.59, "hydrostatic_bulk_modulus_GPa": 18.2}, "measured": ["Measured on KClO4 (Pnma): bulk modulus 19.3 GPa.", "Measured on KClO4 (orthorhombic, Pnma): bulk modulus 20.7 GPa (powder, high-pressure EDXRD)."], "structure": {"cell": {"a": 7.459}, "sites": [["K", "4a", 0, 0, 0], ["Cl", "4b", 0.5, 0.5, 0.5], ["O", "16e", 0.3877, 0.3877, 0.3877]], "relaxed_in": "r²SCAN", "starting_structure": "a calculated one from the Materials Project"}, "ground_state": {"method": "r²SCAN", "program": "dft", "energy_above_hull_meV_per_atom": 86, "band_gap_eV": 6.04, "magnetic_order": "none"}, "notes_on_the_results": {"notes": ["With 2% less and more volume (steps of 0.02 in ln V), and the shape and atoms relaxed, the pressure changes by +0.39 and −0.34 GPa, which is a bulk modulus of 18.2 GPa.", "The r²SCAN gap changes by +31 meV when squeezed and by −31 meV when stretched, so dE/d ln V is −1.57 eV and dE/dP is 86.4 meV per GPa.", "The gap stays direct, so the least direct gap has nearly the same slope.", "The remaining notes are on the crystal's structure and ground state.", "Another structure of this formula, a measured one (COD 9011079) in space group Pnma, lies 58 meV per atom below the crystal."]}, "run_times": {"this_property": ["r²SCAN relaxation in a fixed cell, 3 runs (6 atoms, 7×7×7 k-mesh): from 6 s (1 step) to 13 s (3 steps) on 4 vCPUs (Intel Xeon), summing to 28 s.", "r²SCAN single point with band energies, 3 runs (6 atoms, 5×5×5 k-mesh, bands at 21 k-points): 5 to 6 s each on 4 vCPUs (Intel Xeon), summing to 16 s.", "Together these used 2.9 vCPU-minutes."]}}